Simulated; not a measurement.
{"formula": "Ta2VS6", "space_group": "Cm", "property": "band gap and magnetic moments under pressure", "method": {"name": "r²SCAN+rVV10, from cells of slightly less and more volume with the shape and atoms relaxed, at 0 K", "program": "dft", "known_error": "In our tests of r²SCAN on nine mostly stiff crystals without moments, the gap's dE/d ln V was on average 1.0 eV from the measured one and its dE/dP 7 meV per GPa, though a soft crystal's error per GPa can be many times that, and those tests say nothing of a magnet's slopes."}, "notes": ["Its molecules, chains or layers are only weakly bound to one another, so the modulus, and any slope per GPa, is rough.", "The slopes leave out spin–orbit coupling, which can change them.", "The remaining notes are on the crystal's structure and ground state.", "Without a U, the gap in r²SCAN+rVV10 of a compound with moments on an open d shell can be several times too narrow.", "r²SCAN+rVV10 can choose the wrong magnetic order, or give one to a crystal that really has none."], "caution": "Some of these results are doubtful; see the notes after them.", "values": {"gap_slope_with_pressure_meV_per_GPa": -14.4, "gap_slope_with_log_volume_eV": 0.52, "least_direct_gap_slope_with_log_volume_eV": null, "log_moment_slope_with_log_volume": 0.41, "hydrostatic_bulk_modulus_GPa": 36.0}, "structure": {"cell": {"a": 5.707, "b": 9.878, "c": 6.416, "beta": 107.26}, "sites": [["Ta", "4b", 0, 0.1667, 0], ["V", "2a", 0.5002, 0, 0.0005], ["S", "2a", 0.7457, 0, 0.7504], ["S", "2a", 0.9126, 0, 0.2508], ["S", "4b", 0.2524, 0.1644, 0.7503], ["S", "4b", 0.4193, 0.1645, 0.2506]], "relaxed_in": "r²SCAN+rVV10", "starting_structure": "a calculated one, made by putting other elements into a structure from the Materials Project or the Crystallography Open Database and relaxing it with the learned potential PET-OMat"}, "ground_state": {"method": "r²SCAN+rVV10", "program": "dft", "energy_above_hull_meV_per_atom": 17, "band_gap_eV": 0.52, "band_gap_with_spin_orbit_eV": 0.46, "magnetic_order": "antiferromagnetic"}, "notes_on_the_results": {"notes": ["With 2% less and more volume (steps of 0.02 in ln V), and the shape and atoms relaxed, in the same magnetic order, the pressure changes by +0.81 and −0.63 GPa, which is a bulk modulus of 36.0 GPa. Each 1% of volume changes a by 0.12%, b by 0.12% and c by 0.71%, and the angles too.", "The r²SCAN+rVV10 gap changes by −10 meV when squeezed and by +10 meV when stretched, so dE/d ln V is 0.52 eV and dE/dP is −14.4 meV per GPa.", "The least direct gap changes by −47 meV when squeezed and by +11 meV when stretched. Those make no single slope. The squeezed side alone gives a dE/d ln V of 2.36 eV and the stretched side 0.57, and neither counts as a result.", "The integral of the spin density's size, which is 0.31 μB per atom, changes by −0.85% when squeezed and by +0.78% when stretched, so d ln m/d ln V is 0.41.", "A slope of under 1 eV in the volume is within the method's error, so even its sign is unsure.", "The remaining notes are on the crystal's structure and ground state.", "The crystal lies 17 meV per atom above another structure of this formula, one from Alexandria in space group C2/m.", "A non-collinear magnetic order, of which none was calculated, is likely to be lower."]}, "run_times": {"this_property": ["r²SCAN+rVV10 relaxation in a fixed cell, 9 runs (36 atoms, 60 k-points, spin-polarised): from 78 s (1 step) to 3.0 min (4 steps) on 16 vCPUs (AMD EPYC), summing to 20 min.", "r²SCAN+rVV10 single point with band energies, 3 runs (36 atoms, 60 k-points, bands at 39 k-points, spin-polarised): 88 s to 2.3 min each on 16 vCPUs (AMD EPYC), summing to 5.6 min.", "Together these used 6.8 vCPU-hours."]}}